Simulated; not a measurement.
{"formula": "Lu6WO12", "space_group": "R-3", "property": "dielectric response", "method": {"name": "r²SCAN perturbation theory, at 0 K", "program": "dft", "known_error": "In our tests against measurements, in r²SCAN, electronic permittivities under 5, in transition metals' compounds, were typically 10% off (4 crystals), and static ones from 20 to 40 were 16% off (20, mostly measured at room temperature)."}, "notes": ["The indices and the reflectance, at normal incidence, hold well below the gap and above the vibrations, and the polarisability is by Clausius and Mossotti's relation. A single permittivity is a mean over directions, and the single index and the reflectance follow from the mean electronic permittivity. The principal indices are listed lowest first, and the birefringence is their spread.", "Tensors have x along a and y in the plane of a and b, and a Born tensor is that of the atom at its site's listed position, with a row for each direction of the field. An element's sites are numbered in the structure's order.", "The listed frequencies are harmonic, at Γ and transverse, with each degenerate set given once. Stability away from Γ wasn't calculated.", "The values leave out spin–orbit coupling.", "The remaining notes are on the crystal's structure and ground state.", "In a wide-gap oxide of Ti, V, Nb, Ta, Mo or W, the gap in r²SCAN is typically 0 to 15% below the measured edge of absorption, by our tests.", "With spin–orbit coupling a gap in r²SCAN is usually too narrow, so it needn't be nearer the real one than the gap without."], "structure": {"cell": {"a": 9.601, "c": 9.118}, "sites": [["Lu", "18f", 0.0394, 0.2535, 0.6422], ["W", "3a", 0, 0, 0], ["O", "18f", 0.0301, 0.2208, 0.3981], ["O", "18f", 0.0336, 0.1835, 0.8852]], "relaxed_in": "r²SCAN", "starting_structure": "a calculated one from the Alexandria database"}, "values": {"static_permittivity": 23.7, "electronic_permittivity": 4.39, "ionic_permittivity": 19.3, "refractive_index": 2.1, "principal_refractive_indices": [2.066, 2.111, 2.111], "birefringence": 0.045, "reflectance_below_the_gap": 0.125, "electronic_polarisability_Å3_per_formula_unit": 30.7, "static_permittivity_tensor": [[26.8, 0, 0], [0, 26.8, 0], [0, 0, 17.6]], "electronic_permittivity_tensor": [[4.46, 0, 0], [0, 4.46, 0], [0, 0, 4.27]], "born_charges_e": [{"site": "Lu", "mean": 3.84, "tensor": [[3.93, 0.3, -0.32], [0.23, 3.77, -0.23], [-0.4, 0.17, 3.82]]}, {"site": "W", "mean": 7.77, "tensor": [[8.29, -0.25, 0], [0.25, 8.29, 0], [0, 0, 6.74]]}, {"site": "O1", "mean": -2.52, "tensor": [[-2.74, -0.25, -0.11], [-0.21, -2.49, 0.15], [-0.04, -0.07, -2.33]]}, {"site": "O2", "mean": -2.62, "tensor": [[-1.99, 0.78, -0.34], [0.71, -3.24, 1.01], [-0.44, 1.19, -2.61]]}], "infrared_active_frequencies_cm-1": [91, 97, 135, 152, 162, 184, 248, 252, 316, 317, 374, 395, 407, 438, 523, 561, 598, 600], "permittivity_that_each_adds": [0.1, 4.15, 4.28, 0.22, 0.37, 0.0, 0.47, 1.6, 2.21, 4.28, 0.09, 0.13, 0.0, 0.9, 0.1, 0.13, 0.08, 0.22], "other_optical_frequencies_cm-1": [82, 109, 122, 123, 158, 191, 249, 254, 352, 372, 403, 429, 449, 489, 558, 598, 673, 806], "highest_polar_longitudinal_frequency_cm-1": 696}, "ground_state": {"method": "r²SCAN", "program": "dft", "energy_above_hull_meV_per_atom": 0, "magnetic_order": "none"}, "notes_on_the_results": {"notes": ["Of the 19.3 that the ions add to the mean permittivity, 4.28 comes from the vibration at 317 cm⁻¹ (kinetic energy 76% O and 14% W), 4.28 from that at 135 cm⁻¹ (41% Lu, 36% O and 22% W) and 4.15 from that at 97 cm⁻¹ (75% Lu, 14% W and 11% O). The lowest vibration that adds 0.1 or more is at 91 cm⁻¹ (94% Lu), and adds 0.10. The polar vibrations' mean frequency, weighted by what each adds and taken over inverse squares, is 154 cm⁻¹.", "The lowest optical vibration's kinetic energy is 94% Lu, and the highest one's 100% O.", "The structure's symmetry forbids piezoelectricity."]}, "run_times": {"this_property": ["r²SCAN DFPT Γ-point phonons, permittivity and Born charges with their ground state (19 atoms, 54 k-points, 96-point k-mesh for the field's response in a reduced basis): 6.3 min on 16 vCPUs (AMD EPYC)."]}}